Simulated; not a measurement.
{"formula": "Li2IrO3", "space_group": "C2/m", "property": "the elastic constants, and the bulk, shear and Young's moduli", "method": {"name": "small strains, starting from the crystal as relaxed in optB88-vdW", "program": "VASP 6.6.1", "run_in": "optB88-vdW", "as_run": ["VASP strained the relaxed crystal, in optB88-vdW."], "in_general": "The cell is strained slightly along each independent direction, its atoms are relaxed, and the elastic constants are read from the stresses, in the ground state's own method and magnetic order. The moduli are Hill's means for a dense polycrystal at 0 K. They say how a perfect crystal gives at first, and nothing of when it yields or breaks. Our DFT code, VASP or ABINIT gives the forces and stresses, and our own scripts fit the constants to them. Outside our DFT code they also relax the atoms, and they correct VASP's stress for its cutoff.", "caveats": ["The ground state's runs didn't search the filling of the open d or f shell, so a state of lower energy, perhaps with a gap, may have been missed."]}, "notes": ["VASP strained the relaxed crystal, in optB88-vdW."], "caution": "Some of these results are doubtful; see the notes after them.", "values": {"bulk_modulus_in_GPa": null, "shear_modulus_in_GPa": null, "Young's_modulus_in_GPa": null}, "structure": {"cell": {"a": 5.078, "b": 8.976, "c": 5.123, "beta": 109.05}, "sites": [["Li", "2a", 0, 0, 0], ["Li", "2d", 0, 0.5, 0.5], ["Li", "4g", 0, 0.3406, 0], ["Ir", "4h", 0, 0.1686, 0.5], ["O", "4i", 0.2326, 0, 0.7335], ["O", "8j", 0.2496, 0.1702, 0.2593]], "relaxed_in": "optB88-vdW", "starting_structure": "a calculated one from the Open Quantum Materials Database"}, "notes_on_the_results": {"notes": ["Stiffness: a strain of about 2% moves atoms by up to 0.14 Å, which gains up to 11 meV per atom, so the crystal is unstable or nearly so, and there are no reliable elastic constants.", "A linear fit to the stresses all the same gives, in GPa, C₁₁ = 137, C₁₂ = 160, C₁₃ = 64.5, C₂₂ = 195, C₂₃ = 69.5, C₃₃ = 187, C₄₄ = 39.3, C₅₅ = 45.9, C₆₆ = −113, C₁₅ = 8.3, C₂₅ = −0.3, C₃₅ = 1.4, C₄₆ = 30.2 (atoms relaxed under strains of about 2%, x along a and y in the plane of a and b). By those the crystal would be mechanically unstable. These numbers may be far off, and don't count as results."]}, "run_times": {"this_calculation": ["The learned potential PET-OMat, finite-difference Hessian to precondition DFT's relaxation, 12 runs (12 atoms): 7 to 14 s each on 4 vCPUs (AMD EPYC), summing to 1.8 min.", "VASP, optB88-vdW relaxation in a fixed cell for the elastic constants, 12 runs (12 atoms, 1,584 k-points, spin-polarised): from 16 min (2 steps) to 6.5 h (11 steps) on 16 vCPUs (AMD EPYC), summing to 36 h.", "VASP, optB88-vdW single point for the elastic constants (12 atoms, 1,584 k-points, spin-polarised): 17 min on 16 vCPUs (AMD EPYC).", "Together these used 575 vCPU-hours."]}}